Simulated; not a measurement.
{"formula": "Cs2Pm2HfTe6", "space_group": "C2/m", "property": "relaxed structure and formation energy", "method": {"name": "r²SCAN+rVV10", "program": "our DFT code"}, "notes": ["A learned potential took the relaxation's first steps, and DFT finished it. No distortion of lower symmetry was looked for, except any that an order of spins or orbitals brings, so the crystal may be unstable against one.", "The values with spin–orbit coupling rest on a further run, with no atom moved. All the others leave it out. In our tests on six compounds, our DFT code and VASP differed by 0.01 eV per atom on average in the coupling's effect on the formation energy.", "The hull is built from a list of measured and predicted phases of these elements, in the same method. Most of those were relaxed by a learned potential and then loosely by DFT, which in a few left the potential's cell as it was.", "The density takes Pm's mass number as 145.", "A label such as Te1 counts that element's sites, in the structure's order.", "The formation energy is relative to bcc Cs, double hcp Pm, hcp Hf and trigonal Te.", "Our list of phases has no other structure of this formula, so none was compared.", "Pm is calculated as trivalent, with its 4f electrons held in the core, so their moment and levels are left out. Its PAW file is pslibrary's, regenerated with an added f projector that was set by agreement with VASP.", "Holding 4f in the core leaves false steps in formation energy from one lanthanide to the next. The energy above the hull mostly cancels these steps. A frozen 4f shell overstates the lanthanides' contraction. In our r²SCAN tests against measured cells, insulators' volumes were typically 2% too large with Pr or Nd and 1 to 2% too small with Dy to Tm, against 0.5% too large with Y, La or Lu.", "Promethium has no stable isotope, so this crystal is radioactive.", "Without spin–orbit coupling, a narrow gap in r²SCAN+rVV10 of a compound of Sb, Te, Hg or Tl can be too wide as well as too narrow.", "With spin–orbit coupling a gap in r²SCAN+rVV10 is usually too narrow, so it needn't be nearer the real one than the gap without.", "Its values with spin–orbit coupling are our DFT code's without it, plus the changes that VASP finds in r²SCAN, since our DFT code can't add it with our PAW files that hold 4f electrons in the core."], "structure": {"cell": {"a": 7.629, "b": 13.157, "c": 9.423, "beta": 106.76}, "sites": [["Cs", "4g", 0, 0.1743, 0], ["Pm", "4h", 0, 0.3322, 0.5], ["Hf", "2c", 0, 0, 0.5], ["Te", "4i", 0.2444, 0, 0.3108], ["Te", "8j", 0.2252, 0.1538, 0.6914]], "relaxed_in": "r²SCAN+rVV10", "before_relaxation": {"source": "a calculated one from the Alexandria database", "space_group": "C2/m", "cell": {"a": 7.709, "b": 13.26, "c": 9.543, "beta": 106.58}, "sites": [["Cs", "4g", 0, 0.1731, 0], ["Pm", "4h", 0, 0.3323, 0.5], ["Hf", "2c", 0, 0, 0.5], ["Te", "4i", 0.2446, 0, 0.3132], ["Te", "8j", 0.2236, 0.1541, 0.689]]}}, "values": {"formation_energy_eV_per_atom": -1.464, "energy_above_hull_meV_per_atom": 28, "band_gap_eV": 1.15, "gap_is_direct": false, "least_direct_gap_eV": 1.72, "density_g_per_cm3": 5.5, "volume_Å3_per_atom": 41.17, "magnetic_order_without_4f_moments": "none", "formation_energy_with_spin_orbit_eV_per_atom": -1.451, "band_gap_with_spin_orbit_eV": 0.85, "least_direct_gap_with_spin_orbit_eV": 1.37, "dimensions_of_bonding": 3, "is_polar": false, "nearest_neighbours_Å": {"Hf–Te": 2.92, "Pm–Te": 3.14, "Cs–Te": 3.76}, "neighbours": {"Cs": "6 Te (2 at 3.76, 2 at 3.79 and 2 at 3.80 Å)", "Pm": "6 Te (4 at 3.14 and 2 at 3.15 Å) [PmTe₆ octahedron, angles 83 to 93°]", "Hf": "6 Te (4 at 2.92 and 2 at 2.93 Å) [HfTe₆ octahedron]", "Te1": "1 Hf at 2.93 Å, 2 Pm at 3.14 Å and 2 Cs at 3.76 Å", "Te2": "1 Hf at 2.92 Å, 2 Pm at 3.14 and 3.15 Å and 2 Cs at 3.79 and 3.80 Å"}, "lowest_mixture_of_other_formulas": [{"formula": "CsPmTe2", "space_group": "R-3m", "share_of_atoms": 0.727, "formation_energy_eV_per_atom": -1.684, "structure_is_by_analogy": true}, {"formula": "HfTe2", "space_group": "P-3m1", "share_of_atoms": 0.273, "formation_energy_eV_per_atom": -0.981, "structure_is_from": "the Materials Project"}], "energy_above_that_mixture_meV_per_atom": 28}, "notes_on_the_results": {"notes": ["Through its 6 Te, Pm shares edges with 3 Pm and 3 Hf. Through its 6 Te, Hf shares edges with 6 Pm. That count leaves out Cs.", "No moments survive from a start with parallel spins.", "The band gap is indirect, from Γ to the zone-boundary point k = (0, 1, 0). The least direct gap lies at the zone-boundary point k = (0, 1, 0). Here k is in the reciprocal axes of the conventional cell.", "In VASP's r²SCAN, the gap with spin–orbit coupling is 0.88 eV, against 1.18 eV without it. Its band edges weren't searched for again with spin–orbit coupling, so its gap with that may be too wide."], "on_the_method": {"known_error": "On compounds with a large volume per atom in our tests, it missed measured formation enthalpies by 0.06 eV per atom and volumes by 1.7% on average. Its competing phases and elements may have used any of our builds. Put on one zero, their energies agreed within 0.13 meV per atom in nine of ten, but about one magnetic run in fifty ended in another state."}}, "run_times": {"relaxation_and_ground_state": ["The learned potential PET-OMat, first guess at the structure, which DFT may not use (11 atoms): 11 s on 4 vCPUs (AMD EPYC).", "Our DFT code, r²SCAN+rVV10 single point (11 atoms, 3×3×3 k-mesh, spin-polarised): 37 s on 4 vCPUs (Intel Xeon).", "Our DFT code, r²SCAN+rVV10 relaxation, 2 runs (11 atoms): 16 s (100 k-points, 2 steps) and 22 s (3×3×3 k-mesh, 6 steps) on 16 vCPUs (Intel Xeon).", "Our DFT code, r²SCAN+rVV10 single point with band energies, 2 runs (11 atoms, 3×3×3 k-mesh): 18 s (bands at 77 k-points) and 22 s (bands at 36 k-points) on 16 vCPUs (Intel Xeon)."]}}